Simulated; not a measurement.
{"formula": "BaGeTeO6", "space_group": "P312", "property": "point defect", "of": {"defect": "Al on Ge's site"}, "method": {"name": "r²SCAN supercell at one k-point, searched from several starting structures in PBEsol, relaxed in VASP, given its energies by single points in our DFT code, corrected for its size, and set against HSE06's band edges", "program": "VASP 6.6.1 for the supercells' structures, with our DFT code for their energies, our DFT code for the band edges and the permittivity, and pydefect 0.10.1 for the correction", "known_error": "Twenty-four acceptors' levels were 0.26 eV from measured ones on average, and mostly too deep, and localised holes were up to 0.8 eV too deep; formation energies were 0.5 eV off for Schottky and Frenkel pairs, nearly all in halides, and a like calculation of neutral oxygen vacancies was 0.8 eV off. All those tests but the oxygen vacancies' had VASP's energies for the supercells, and not our DFT code's. The cells weren't relaxed again in our DFT code, which would usually change the energies only slightly. A capture's relaxation and emission peak are more sensitive to that."}, "notes": ["Charges from +1 to −1 were calculated, in a supercell of 72 atoms whose images lie 10.2 Å apart. There, at one mean-value k-point, away from Γ, VASP relaxed eleven defect structures with PBEsol, and then, with r²SCAN, the best at each charge that the defect held. A relaxation stops, often at its first step in the second functional, once it is predicted to gain under 4 meV more in the first or 8 meV in the second, and that gain is counted. One that runs out of steps may have up to 50 meV left. The size correction (after Kumagai and Oba) uses a static permittivity of 7.8 to 10.6 by axis.", "The remaining notes are on the crystal's structure and ground state.", "The gap in r²SCAN is typically 20 to 30% too narrow, by our tests."], "caution": "Some of these results are doubtful; see the notes after them.", "structure": {"cell": {"a": 5.11, "c": 5.848}, "sites": [["Ba", "1a", 0, 0, 0], ["Ge", "1d", "1/3", "2/3", 0.5], ["Te", "1f", "2/3", "1/3", 0.5], ["O", "6l", 0.0039, 0.3885, 0.6856]], "relaxed_in": "r²SCAN", "starting_structure": "a calculated one, made by putting other elements into a structure from the Materials Project or the Crystallography Open Database and relaxing it with the learned potential PET-OMat"}, "values": {"host_band_gap_eV": 5.03, "stable_charges": [0, -1], "further_charges_may_be_stable": true, "transition_levels": [{"charges": "0/-1", "above_valence_band_eV": 1.88, "below_conduction_band_eV": 3.15, "kind": "hole localised at the defect"}], "formation_energy_with_fermi_level_at_valence_band_top_eV": {"+1": null, "0": 1.18, "-1": 3.06}, "formation_energy_with_fermi_level_in_mid_gap_eV": 0.54, "growth_for_these_energies": {"favours_the_defect": "most", "chemical_potentials_from_elements_at_0_K_eV": {"Al": -6.64, "Ge": -3.75}, "in_equilibrium_with": ["O₂ gas at 1000 K and 1 bar", "solid BaTeO₄ from the Materials Project", "solid Ba₇Al₆₄O₁₀₃ from the Materials Project", "solid Al₂TeO₆ (structure by analogy)"]}, "unpaired_electrons": {"0": 1, "-1": 0}, "capture_of_a_carrier": {"charge_before": 0, "captures": "electron", "zero_phonon_line_eV": 3.15, "relaxation_energy_eV": 1.65, "mean_phonon_energy_meV": 67, "huang_rhys_factor": 24.6, "classical_barrier_to_nonradiative_capture_eV": 0.34, "emission_peak_if_radiative_eV": 1.5, "emission_width_at_300_K_eV": 0.84}}, "ground_state": {"method": "r²SCAN", "program": "our DFT code", "energy_above_hull_meV_per_atom": 0, "magnetic_order": "none"}, "notes_on_the_results": {"notes": ["Aligned by the mean electrostatic potential, HSE06's valence-band top lies 0.80 eV below r²SCAN's, and its conduction-band bottom 0.33 eV above r²SCAN's, whose gap is 3.89 eV with the supercell's settings. These values leave out spin–orbit coupling, which hardly changes the ground state's gap. Unless it is said below, a deep level stays put while those edges move, so its depth changes by that edge's shift.", "The formation energies and levels are from single points in our DFT code with r²SCAN, at the same k-point, on the structures that VASP relaxed: the perfect cell's and the defect's at charges of +1, 0 and −1, and also as the trapped hole distorts it. The elements' energies are our DFT code's too, as the chemical potentials are. The structures, the spins, the orbitals that decide which states count and the relaxation that follows a capture are VASP's. So are r²SCAN's own gap and band edges above, and the energy by which the perfect crystal traps a carrier, which therefore compares only roughly with the energies here.", "At the level (0/−1) the hole is localised on a pair of O that were 2.46 Å apart. Its energy is taken from the orbital that it empties, in the distorted cell with that orbital filled, since r²SCAN would spread it out, and moves with the valence-band top from r²SCAN to HSE06. It isn't known whether the defect can turn positive, since no starting structure put a second hole into the first one's distortion.", "At a charge of −1, it has 6 O at 1.91 Å, where Ge had 6 O at 1.91 Å. At a charge of 0 the defect has the localised hole. It is shared by two O, which close from 2.46 to 2.18 Å and hold 46% of its orbital each.", "At a charge of +1 it or the atoms near it can rearrange, but the best such structure that was found didn't come out stable: it has 6 O at 1.81 to 1.96 Å, where Ge had 6 O at 1.91 Å, and lies 0.3 Å off the site, and two O have formed a bond of 1.57 Å.", "At a charge of 0 the defect can capture an electron from the conduction-band bottom, which frees 3.15 eV. The atoms then move, by 2.9 amu^½ Å in mass-weighted distance, and give 1.65 eV to phonons, so the emission peaks at 1.50 eV. Of that relaxation, 0.40 eV is the correction for the cell's size, mostly for the ions' polarisation beyond it. The motion and its forces are only those within the cell. By the forces that set off that motion, the phonons' mean energy is 67 meV, and so the Huang–Rhys factor is 25. That makes the band 0.78 eV wide at half its height in the cold, and 0.84 eV at 300 K. The two states' parabolas cross 0.34 eV up, which is the classical barrier to capture without light. Any error in HSE06's gap passes into these energies. Stiff modes rule the phonons' mean energy, so the Huang–Rhys factor is a lower bound. The electron is taken from its band's edge, though by this method it first traps itself in this crystal, by 0.48 eV, which would lower the zero-phonon line by as much. In our tests in GaN, this method's emission peaks were 0.15 to 0.9 eV too low.", "By this method a hole also traps itself in the perfect crystal, by 0.95 eV, so no more than the rest of its depth binds it to the defect.", "O₂ is taken as no richer than at 1000 K and 1 bar, and all else is at 0 K. With the Fermi level less than 1.97 eV below the conduction-band bottom its energy is below zero, so it would form until it had pushed the Fermi level back.", "Only the nearest neighbours are listed, so longer bonds may be left out. HSE06 often makes so wide a gap too narrow, by a few tenths of an eV or, in the widest, by over 2 eV, so levels may lie further from one edge or both than is given, and one just inside the true gap may be missed. The edges' error also passes into the formation energies of charged states, and of those with a shallow or localised carrier.", "Another form of this crystal is 3 meV per atom lower, so this one may be unstable to a distortion that this supercell can't hold.", "With two or more holes, this defect may have a lower structure than the search found, since two O atoms can then bond, and not every pair was tried. So the values that this is likeliest to change aren't given, and the others are for the structures that were found."]}, "run_times": {"this_property": ["Our DFT code, r²SCAN single point (9 atoms, 81 k-points): 8 s on 4 vCPUs (Intel Xeon).", "Our DFT code, HSE06 single point with band energies (9 atoms, 4×4×4 k-mesh, bands at 1 k-point): 23 s on 16 vCPUs (AMD EPYC).", "Our DFT code, r²SCAN single point with band energies (9 atoms, 180 k-points, bands at 4 k-points): 15 s on 4 vCPUs (AMD EPYC).", "Our DFT code, r²SCAN DFPT Γ-point phonons, permittivity and Born charges with their ground state (9 atoms, 81 k-points, further k-points of its own for the field's response): 20 s on 16 vCPUs (AMD EPYC).", "pydefect, finite-size charge corrections, 18 runs: 2 to 3 s each on 4 vCPUs, summing to 42 s.", "Our DFT code, r²SCAN single point, 5 runs (72 atoms, 1 k-point): from 19 s to 54 s (spin-polarised) on 4 vCPUs (Intel Xeon), summing to 2.3 min.", "Our DFT code, r²SCAN single point with band energies (9 atoms, 180 k-points, bands at 18 k-points): 19 s on 4 vCPUs (Intel Xeon).", "Its runs, timed or not, include those on the perfect crystal, and any on an element, but not those behind its hull of competing phases."]}}